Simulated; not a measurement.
{"formula": "Mg2Pd3Al2", "space_group": "R-3m", "property": "optical response and colour of a metal", "method": {"name": "r²SCAN", "program": "dft", "known_error": "In our tests on 21 metals, its reflectance near 633 nm missed the measured one by 4 percentage points in the median, but by 19 to 28 in copper, TiN and AuAl₂, and in an earlier test by 38 in VN."}, "notes": ["The spectrum is that of independent particles, without local fields or spin–orbit coupling. The free electrons' damping isn't calculated, but taken as 0.1 eV. The transitions between bands are smeared by 0.1 eV, and their lifetimes, which would smooth peaks and dips, are left out.", "A reflectance is a flat surface's at normal incidence, and the colour is that of its mirror reflection in daylight. They and ε are means over polarisations. The film is free-standing and has that mean ε, and the sunlight is AM1.5G. The sphere is far smaller than the wavelength, and a value for a range is a mean over photon energy.", "The lowest plasmon is taken as the first energy at which ε₁ rises through zero with an ε₂ under 2, or under 5 if that zero is sharp. The strongest peak of energy loss can lie far higher. Over 8 eV ε₁ often grazes zero, so the plasmon can be many eV wide, and another zero could have counted. Its energy hasn't been tested against measurement."], "values": {"unscreened_plasma_energy_of_free_electrons_eV": 5.77, "least_unscreened_plasma_energy_over_polarisations_eV": 5.27, "polarisation_of_plasmon_and_onset": "across c", "lowest_plasmon_eV": 15.65, "interband_onset_eV": null, "reflectance_percent": {"450 nm": 57, "550 nm": 67, "633 nm": 74, "650 nm": 74}, "permittivity_at_633_nm": {"ε1": -15, "ε2": 13}, "interband_ε2": {"0.5 eV": 54, "0.75 eV": 37, "1 eV": 34, "1.25 eV": 29, "1.5 eV": 26, "2 eV": 11, "3 eV": 5.4, "5 eV": 5.3}, "plasmonic_quality_−ε1/ε2_at_633_nm": 1.2, "colour_CIELAB": {"L*": 86, "a*": 2, "b*": 10, "C*": 10}, "sunlight_absorbed_by_an_opaque_piece_percent": 30, "daylight_through_a_10_nm_film_percent": 37, "width_of_hyperbolic_range_eV": 0.0, "absorption_of_a_small_sphere_in_water_um2_per_um3": {"400 to 700 nm": 30, "700 to 1350 nm": 4.0}, "mean_interband_ε2_from_800_to_2500_nm": 34}, "structure": {"cell": {"a": 4.386, "c": 20.567}, "sites": [["Mg", "6c", 0, 0, 0.3818], ["Pd", "3a", 0, 0, 0], ["Pd", "6c", 0, 0, 0.2479], ["Al", "6c", 0, 0, 0.1277]], "relaxed_in": "r²SCAN", "starting_structure": "a calculated one from the Alexandria database"}, "ground_state": {"method": "r²SCAN", "program": "dft", "energy_above_hull_meV_per_atom": 56, "magnetic_order": "none"}, "notes_on_the_results": {"notes": ["The free electrons' plasma energy is 5.77 eV (6.0 across c and 5.3 along c). The plasmon is given for light polarised across c, where the crystal conducts best. That polarisation's ε₁ first rises through zero at 9.96 eV, but with an ε₂ of 2.3 that is too damped to count as a plasmon. With such a loss a zero counts only if its width is under a fifth of its energy, and this one's width is more than that energy. The lowest zero that is sharp, or has little loss, is the plasmon at 15.65 eV.", "Up to 8 eV, the mean ε₂ of the transitions between bands has a local peak of 9.1 at 3.7 eV. For light polarised across c, the ε₂ of the transitions between bands is already over 1 at 0.3 eV, the lowest energy that is looked at, so no onset is given. A clear window, in which it stays under 1 just above the plasmon, is looked for only where the plasmon lies under 5 eV.", "Between 0.5 and 5 eV, a small sphere of it in water absorbs with its most prominent peak at 2.96 eV, where its cross-section for each volume is 56 μm² per μm³ and ε is −2.5 + 5.3i for the polarisation that absorbs most. By 5 eV that cross-section has risen further, to 89. The sphere's plasmon needs ε₁ near −3.5 and a small ε₂.", "From 6.74 eV to 7.49 eV, ε₁ is negative for one polarisation and positive for another, and that is the widest of several such stretches. But to count as hyperbolic it has to be larger in size than ε₂ in both, and no such range is 0.05 eV wide. Within that stretch it comes nearest at 6.87 eV, where ε is −0.28 + 3.0i across c and 0.25 + 2.6i along c."]}, "run_times": {"this_property": ["r²SCAN single point with independent-particle optics (7 atoms, 500 k-points, 91 bands, k·p interpolation between the k-points): 64 s on 4 vCPUs (AMD EPYC)."]}}